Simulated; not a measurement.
{"step": "O–H → H on another O, sought towards the channel's middle, in a cell of charge +1", "site": "one of the stack's own O atoms", "place": "5.1 Å into the amorphous Al₂O₃ from interface 1, amorphous InGaZnO₄ under amorphous Al₂O₃", "stack": "amorphous Al₂O₃ on amorphous InGaZnO₄", "series": ["a proton's hop in amorphous Al₂O₃, towards the channel's middle, in a stack of amorphous Al₂O₃ on amorphous InGaZnO₄, by its depth at interface 1, amorphous InGaZnO₄ under amorphous Al₂O₃"], "model": "The clean cell has 270 atoms and is 11.0 × 11.0 Å in the plane. It repeats 14 Å of amorphous InGaZnO₄ and 11 Å of amorphous Al₂O₃, with no vacuum. The periodic stack has 14 Å of amorphous InGaZnO₄ and 11 Å of amorphous Al₂O₃, with two abrupt interfaces and no hydrogen. Both glasses were melted and quenched together, with walls to keep their cations from mixing, on the learned potential NEP89, and then annealed on the learned potential PET-MAD, while a restraint kept the layers from polarising along the normal. This one was chosen from 8 that r²SCAN relaxed, by their energies, gaps, built-in fields and odd coordinations. r²SCAN aged it by keeping whichever of 630 local disturbances lowered it, and relaxed its atoms and its period at a fixed area. The disorder of so small a cell leaves a built-in field of about 0.4 V/nm in the amorphous InGaZnO₄, in r²SCAN. It is one model of many possible local structures.", "method": "Plane-wave PAW DFT in our DFT code, with waves that fade out about a cutoff of 510 eV and end at 561, the one k-point (¼, ¼, ¼) and 0.01 eV of Gaussian smearing. A model of springs sketched routes for this step, with its possible partners and the sides from which they meet. A learned potential followed those, and proposed 4 routes. The meta-GGA r²SCAN took a single point at each one's top, and relaxed the ends of the lowest 1, with all atoms free in a fixed lattice. It ran a climbing-image nudged elastic band of five inner images on 1 of them. The screened hybrid HSE06 then relaxed that route's ends and band again. The values in the double range-separated hybrid HISS are single points on HSE06's structures. A charge's periodic images are removed by this study's own solution of Komsa and Pasquarello's model for layered dielectrics. A band edge is the bulk's in the same functional, lined up by the potential in its layer. Every functional's start, top and end were solved with a search for lower electronic states. This is one step at one site of one model, and another mechanism can be lower. The energies have no vibrations, tunnelling or temperature.", "known_errors": "Against 10 measured activation energies of H₂'s reaction with dangling bonds and of the H's loss, with zero-point terms, HSE06 was 0.35 eV off on average (16% of their size). That missed our marks, but beat predicting no change between like cases. The others' mean misses were: HISS 0.36 eV (17%), r²SCAN 0.39 eV (18%). At the Si and Ge of a channel, its barriers counted from H₂ in the gas were on average 0.33 eV too low (21%), and its energies to free an H atom 0.48 eV too high (18%). Some of the measured barriers count from H₂ dissolved in the oxide, which could move that first error by 0.1 eV (6%) either way. Those are all in Si, SiGe, SiC or SiO₂, and no other material's, passivant's or step's energy was checked. In 162 cases drawn at random, a wider search from another seed found a top over 0.1 eV lower in r²SCAN for 11, by up to 1.05 eV (65% of its barrier). In 124 cases, VASP's r²SCAN barrier on the same structures differed by 0.01 eV on average (0.9%).", "conventions": "The reaction energy is the end's less the start's. Each is this route's own local minimum, with the reactants or the products side by side, and their lowest form can lie well under it. Atoms keep their numbers in the clean stack, but for added ones and the site's own H, which follow those, and z runs across the layers. Each near atom is given in one periodic image, so a bond may cross the cell's edge. An IAO charge is an atom's charge in our DFT code's intrinsic atomic orbitals. This thin cell's gap is wider than the bulk's, so it can hold a carrier on atoms that it would leave in a thick layer.", "bonds_in_HSE06": {"broken": ["O79–H271", "Al171–O205", "Al176–O228"], "formed": ["O79–Al161", "O79–Al174", "O205–H271"]}, "barrier_eV": {"HSE06": 0.57, "HISS": 0.69, "r²SCAN": 0.56}, "reverse_barrier_eV": {"HSE06": 0.82, "HISS": 0.9, "r²SCAN": 0.77}, "reaction_energy_eV": {"HSE06": -0.24, "HISS": -0.21, "r²SCAN": -0.22}, "agreement_of_the_functionals": {"spread_of_the_barrier": "0.13 eV, or 23% of HSE06's barrier", "all_give_the_reaction_energy_one_sign": true}, "paths": {"HSE06": {"distance_along_it_angstrom": [0.0, 0.73, 1.4, 2.24, 3.06, 3.77, 4.68], "uncorrected_energy_eV": [0.0, 0.04, 0.17, 0.61, -0.09, -0.11, -0.24], "lengths_angstrom": {"O79–Al161": [2.45, 2.35, 2.12, 2.01, 1.96, 1.97, 1.97], "O79–Al174": [2.54, 2.57, 2.58, 2.49, 2.02, 2.01, 2.01], "O79–H271": [0.98, 0.97, 0.97, 1.16, 2.01, 2.22, 2.53], "Al171–O205": [2.0, 2.01, 2.29, 2.88, 3.05, 2.91, 2.75], "Al176–O228": [2.02, 2.02, 2.05, 2.08, 2.12, 2.22, 2.5], "O205–H271": [2.73, 2.61, 2.21, 1.3, 0.97, 0.97, 1.02]}}, "r²SCAN": {"distance_along_it_angstrom": [0.0, 0.74, 1.46, 2.17, 2.97, 3.69, 4.5], "uncorrected_energy_eV": [0.0, 0.02, 0.2, 0.59, -0.07, -0.09, -0.22], "lengths_angstrom": {"O79–Al161": [2.41, 2.31, 2.11, 2.01, 1.96, 1.97, 1.97], "O79–Al174": [2.57, 2.59, 2.58, 2.5, 2.04, 2.03, 2.02], "O79–H271": [0.98, 0.98, 0.98, 1.17, 2.0, 2.24, 2.52], "Al171–O205": [2.0, 2.01, 2.4, 2.86, 3.01, 2.88, 2.75], "Al176–O228": [2.03, 2.03, 2.06, 2.08, 2.14, 2.27, 2.55], "O205–H271": [2.69, 2.6, 2.11, 1.3, 0.97, 0.97, 1.03]}}}, "hydrogen's_vibrations_in_r²SCAN": {"moving_atoms_with_all_others_held": ["H271"], "harmonic_modes_per_cm": {"start": [711, 1030, 3332], "top": ["806i", 1218, 1828], "end": [1017, 1479, 2359]}, "zero_point_energy_to_add_eV": {"barrier": {"H": -0.126, "D": -0.089}, "reverse_barrier": {"H": -0.112, "D": -0.079}, "reaction_energy": {"H": -0.013, "D": -0.01}}}, "rates": {"about": "Estimates as (kT/h) exp(−barrier/kT), with any zero-point term above, and with no entropy or tunnelling. They are for atoms that already lie as at that end, so the supply of a reactant isn't in them. A barrier under 0.15 eV has none, nor has a path with no top between its ends, or an end that is held or that lies over a dip. The isotope ratio is from the harmonic partition functions of the modes above. An error of 0.1 eV is a factor of 18 at 125 °C, and of 6 at 400 °C.", "forward at 125 °C": {"log10_per_second": {"HSE06": 7.3, "HISS": 5.8, "r²SCAN": 7.4}, "spread_in_decades": 1.6, "rate_over_that_with_D_for_every_moving_H": 3.2}, "forward at 400 °C": {"log10_per_second": {"HSE06": 9.8, "HISS": 8.9, "r²SCAN": 9.9}, "spread_in_decades": 1.0, "rate_over_that_with_D_for_every_moving_H": 2.2}, "reverse at 125 °C": {"log10_per_second": {"HSE06": 4.0, "HISS": 2.9, "r²SCAN": 4.6}, "spread_in_decades": 1.7, "rate_over_that_with_D_for_every_moving_H": 2.7}, "reverse at 400 °C": {"log10_per_second": {"HSE06": 7.8, "HISS": 7.2, "r²SCAN": 8.2}, "spread_in_decades": 1.0, "rate_over_that_with_D_for_every_moving_H": 1.9}}, "electrons_in_HSE06": {"gap of amorphous InGaZnO₄, eV": 2.62, "start": {"iao_charges": {"H271": 0.39, "O79": -0.76, "O205": -0.9}}, "top": {"iao_charges": {"H271": 0.39, "O79": -0.8, "O205": -0.9}}, "end": {"iao_charges": {"H271": 0.38, "O79": -0.87, "O205": -0.8}}}, "ends_in_HSE06": {"start": [{"atom": "H271", "bonds_angstrom": {"O79": 0.979}}, {"atom": "O79", "bonds_angstrom": {"H271": 0.979, "Al154": 1.819, "Al156": 1.976}, "bond_angles_degrees": [97.5, 108.7, 119.6]}, {"atom": "O205", "bonds_angstrom": {"Al154": 1.755, "Al183": 1.76, "Al171": 2.0}, "bond_angles_degrees": [95.0, 122.8, 134.7]}], "end": [{"atom": "H271", "bonds_angstrom": {"O205": 1.022}}, {"atom": "O79", "bonds_angstrom": {"Al154": 1.766, "Al161": 1.967, "Al156": 2.009, "Al174": 2.012}, "bond_angles_degrees": [90.4, 94.3, 95.7, 96.9, 126.4, 135.5]}, {"atom": "O205", "bonds_angstrom": {"H271": 1.022, "Al183": 1.757, "Al154": 1.801}, "bond_angles_degrees": [98.2, 98.3, 159.7]}]}, "near_atoms_in_HSE06_angstrom": {"start": {"H271": [-0.27, 0.16, 0.63], "O79": [-0.04, 1.03, 0.24], "O205": [0.46, -0.58, -1.89], "Al154": [-0.3, 0.96, -1.55], "O71": [-1.65, -0.5, 1.47], "Al156": [1.85, 1.61, 0.21], "Al183": [0.27, -2.22, -1.27], "Al161": [-1.71, 1.29, 2.01], "O228": [2.65, 0.09, -0.49], "O210": [1.34, 1.77, -1.82], "O215": [-1.9, 0.72, -2.23], "O220": [1.67, -2.56, -0.26], "O212": [2.09, 1.31, 1.96], "Al171": [2.24, 0.19, -2.36], "O98": [-0.99, 2.98, -1.56], "Al174": [-0.47, 3.53, 0.14], "O217": [-1.67, 2.94, 1.31], "O196": [1.24, 3.36, 0.35], "Al188": [3.25, -1.6, -0.3], "O122": [0.18, -3.12, -2.79], "O229": [2.9, -1.51, -2.61], "O134": [1.86, 0.52, -4.18], "Al176": [4.49, 0.93, -0.51]}, "top, those over 0.1 Å from the start": {"H271": [0.0, 0.0, 0.0], "O79": [-0.1, 1.08, 0.42], "O205": [0.0, -0.61, -1.14], "Al154": [-0.45, 1.09, -1.43], "O71": [-1.7, -0.65, 1.5], "Al183": [0.15, -2.32, -1.11], "Al161": [-1.52, 1.18, 1.84], "O210": [1.28, 1.63, -1.83], "Al171": [2.42, 0.33, -2.37], "O98": [-0.8, 2.95, -1.55], "O122": [0.11, -2.96, -2.75], "O229": [2.82, -1.45, -2.55], "Al176": [4.55, 0.9, -0.41]}, "end, those over 0.1 Å from the start": {"H271": [1.01, -0.52, -0.77], "O79": [-0.21, 1.38, 0.38], "O205": [0.14, -0.7, -1.27], "Al154": [-0.47, 1.0, -1.33], "O71": [-1.7, -0.61, 1.47], "Al183": [0.12, -2.45, -1.13], "Al161": [-1.53, 1.22, 1.82], "O228": [2.35, -0.02, -0.5], "O210": [1.2, 1.64, -1.87], "O220": [1.64, -2.69, -0.27], "Al171": [2.4, 0.36, -2.42], "O98": [-1.0, 2.92, -1.65], "Al174": [-0.45, 3.36, 0.17], "O196": [1.31, 3.38, 0.28], "O229": [2.81, -1.42, -2.59], "Al176": [4.66, 0.95, -0.41]}}, "run_times": ["r²SCAN relaxation in our DFT code (270 atoms): 71 s on 16 vCPUs (AMD EPYC).", "r²SCAN single point with a search for lower states in our DFT code, 4 runs (270 to 271 atoms): 124 to 135 s each on 16 vCPUs (AMD EPYC).", "sketches of the reaction's routes from a model of springs: 3 s on 2 vCPUs (AMD EPYC).", "searches for saddles and their ends with a learned potential, and not DFT (271 atoms): 34 s on one shared H100.", "r²SCAN single point in our DFT code, 4 runs (271 atoms): 37 to 54 s each on 16 vCPUs (AMD EPYC).", "r²SCAN relaxation of a reaction's end in our DFT code, 2 runs (271 atoms): 73 to 100 s each on 16 vCPUs (AMD EPYC).", "r²SCAN elastic band in our DFT code (271 atoms): 739 s on 16 vCPUs (AMD EPYC).", "HSE06 relaxation in our DFT code (270 atoms): 19 s on one H200.", "HSE06 single point with a search for lower states in our DFT code (270 atoms): 35 s on one H200.", "HSE06 relaxation of a reaction's end in our DFT code (271 atoms): 273 s on 16 vCPUs (AMD EPYC).", "HSE06 relaxation of a reaction's end in our DFT code (271 atoms): 19 s on one H200.", "HSE06 elastic band in our DFT code (271 atoms): 90 s on one H100.", "HSE06 single point with a search for lower states in our DFT code, 3 runs (271 atoms): 40 to 42 s each on one H100.", "HISS single point with a search for lower states in our DFT code, 2 runs (270 to 271 atoms): 56 to 63 s each on one H100.", "HISS single point with a search for lower states in our DFT code, 2 runs (271 atoms): 50 to 60 s each on one H200.", "r²SCAN displacements of hydrogen in our DFT code, 3 runs (271 atoms): 154 to 170 s each on 16 vCPUs (AMD EPYC)."]}